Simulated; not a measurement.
{"formula": "SrSc2(SeO3)4", "space_group": "P-1", "property": "large polarons", "method": {"name": "r²SCAN, by Fröhlich's model and Feynman's solution of it, from the band masses, the Born charges and the vibrations at Γ", "program": "dft", "known_error": "In our tests on six simple semiconductors and halides, the electrons' coupling lay within 20% of the value that follows from measurements in five (listed by Devreese, arXiv:cond-mat/0004497) and was half of it in CuCl (whose measured phonon we took from memory), and holes, edges of d or f bands and compounds of Pb, Bi or Po weren't tested."}, "notes": ["Spin–orbit coupling is left out. Where an edge is made of the levels of Se, other than s levels, it can change that carrier's mass severalfold, and the other values change with the mass.", "Masses are in electron masses, at the polar phonons' energy from each band edge, and α is the Fröhlich coupling. The model leaves out short-range forces, which can trap a carrier whatever its α.", "Here k is in the reciprocal vectors of the cell that is given.", "The remaining notes are on the crystal's structure and ground state.", "The gap in r²SCAN is typically 20 to 30% too narrow, by our tests."], "caution": "Some of these results are doubtful; see the notes after them.", "structure": {"cell": {"a": 5.323, "b": 7.026, "c": 7.769, "alpha": 85.86, "beta": 89.14, "gamma": 84.6}, "sites": [["Sr", "1a", 0, 0, 0], ["Sc", "1b", 0, 0, 0.5], ["Sc", "1e", 0.5, 0.5, 0], ["Se", "2i", 0.0111, 0.5472, 0.7337], ["Se", "2i", 0.478, 0.1924, 0.6921], ["O", "2i", 0.023, 0.7098, 0.5642], ["O", "2i", 0.1489, 0.6528, 0.8983], ["O", "2i", 0.2365, 0.9385, 0.2835], ["O", "2i", 0.2837, 0.0168, 0.6795], ["O", "2i", 0.3016, 0.4285, 0.2198], ["O", "2i", 0.4161, 0.2388, 0.9029]], "relaxed_in": "r²SCAN", "starting_structure": "a guess, made by putting other elements into another crystal's structure, and relaxing or resizing it with learned potentials"}, "values": {"electron_frohlich_coupling": null, "electron_polaron_binding_meV": null, "electron_polaron_mass_m_e": null, "hole_frohlich_coupling": null, "hole_polaron_binding_meV": null, "hole_polaron_mass_m_e": null, "mean_longitudinal_polar_phonon_meV": null}, "ground_state": {"method": "r²SCAN", "program": "dft", "energy_above_hull_meV_per_atom": 2, "magnetic_order": "none"}, "notes_on_the_results": {"notes": ["A polar vibration is so soft that the coupling depends on small errors in the forces. The lowest polar one lies at 24 cm⁻¹, and its kinetic energy is 81% Sr and 11% O. Adding (2.5 meV)² to the square of each vibration's energy changes the coupling by more than our limit of 8%.", "ε∞ is 3.37 and ε₀ is too large to be sure of, and 1/ε∞ − 1/ε₀, as a mean over directions, is 0.240. The longitudinal polar modes that screen most lie between 5 and 107 meV. One mean stands for them only roughly. Of all this, only ε∞ counts as a value.", "Electrons, at the zone-boundary point k = (0.5, 0, 0.5): the conductivity mass is 2.2, and α uses ⟨√m⟩² = 3.1. Summed over the polar modes, α is 9.05, and with a mean phonon of 37 meV the length √(ħ/2mω) is 5.7 Å. The polaron is bound by 434 meV, and its mass is 1800. With the band's anisotropy, the coupling is taken to add to the polaron's mass as α = 15.01 would in a round band. By direction and band, the masses run from about 1.0 to 28 or more, so one mass stands for them only roughly. The polaron's binding and mass are unsure, since so strongly coupled a carrier may well trap itself and hop, which a large polaron's model doesn't describe. None of these numbers for the electrons counts as a value, since they rest on that soft vibration, and since in r²SCAN another valley at a point near k = (0.5, 0.5, 0), or a flat stretch of the band, lies within 0.05 eV of their edge, and the model leaves that out.", "Holes, at the zone-boundary point k = (0.5, 0.5, 0): the conductivity mass is 2.0, and α uses ⟨√m⟩² = 2.3. Summed over the polar modes, α is 8.19, and with a mean phonon of 36 meV the length √(ħ/2mω) is 6.9 Å. The polaron is bound by 359 meV, and its mass is 170. With the band's anisotropy, the coupling is taken to add to the polaron's mass as α = 9.50 would in a round band. By direction and band, the masses run from about 1.1 to 5.7 or more, so one mass stands for them only roughly. The polaron's binding and mass are unsure, since so strongly coupled a carrier may well trap itself and hop, which a large polaron's model doesn't describe. Another valley at a point near k = (0.13, 0.3, 0.26), 0.07 eV further from the gap, is left out. None of these numbers for the holes counts as a value, since they rest on that soft vibration."]}, "run_times": {"this_property": ["r²SCAN DFPT Γ-point phonons, permittivity and Born charges with their ground state (19 atoms, 36 k-points, further k-points of its own for the field's response): 46 s on 16 vCPUs (AMD EPYC).", "r²SCAN single point with band energies, 7 runs (19 atoms, 36 k-points): from 5 s (bands at 30 k-points) to 21 s (bands at 189 k-points) on 16 vCPUs (AMD EPYC), summing to 69 s.", "r²SCAN single point with band energies (19 atoms, 36 k-points, bands at 7 k-points): 15 s on 4 vCPUs (Intel Xeon).", "Together these used 32 vCPU-minutes."]}}